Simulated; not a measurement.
{"material": "A free film of polar orthorhombic (Pca2₁) ZrO2 with (111) faces, 2 layers of cations thick, at its crystal's own lattice, with 1 × (F⁻ added on the polarisation's positive face and O replaced by F on its negative one) in the cell", "series": ["A free film of polar orthorhombic (Pca2₁) ZrO2 with (111) faces, at its crystal's own lattice, with 1 × (F⁻ added on the polarisation's positive face and O replaced by F on its negative one) in the cell. What changes is the thickness.", "A free film of polar orthorhombic (Pca2₁) ZrO2 with (111) faces, 2 layers of cations thick, at its crystal's own lattice. What changes is what cancels the polarisation's bound charge.", "A free film of a compound in the phase polar orthorhombic (Pca2₁) with (111) faces, 2 layers of cations thick, at its crystal's own lattice, with 1 × (F⁻ added on the polarisation's positive face and O replaced by F on its negative one) in the cell. What changes is the compound."], "method": "Plane-wave PAW DFT in VASP 6.6.1, with static nuclei and a 600 eV cutoff, on a neutral periodic film of Zr8O15F2 with 14 Å of vacuum and a dipole correction. It was cut from the crystal's r²SCAN+rVV10 structure (indexed on a cell of 5.273, 5.062 and 5.085 Å at 90.0°, 90.0° and 90.0°), with a face of 7.175 × 7.310 Å at 60.8°. Energies are on a 1×2 k-mesh that is shifted off Γ. Levels are on a 2×2 one with Γ, which can miss a band's edge, and so are HSE06's energies, as differences from r²SCAN+rVV10's. One-shot HSE06 is HSE06's energy and levels on r²SCAN+rVV10's orbitals, without self-consistency. There is no vibrational energy, substrate or electrode. The learned potential PET-MAD, with an electrostatic term of ours, relaxed 768 arrangements of a face on 1 cut of the crystal, with the inside held, and then 27 whole films. It also relaxed 1 start made from the forms that like films take at another thickness or strain, in a smaller cell or in a like compound. With steps from PET-MAD, r²SCAN+rVV10 relaxed 2 structures, and this is the lowest that keeps the phase. The others ended +0.22 eV from it. No larger cell was searched, and no other phase unless this film or a like one fell into it. Every atom was free, with no symmetry. The other functionals' values are single points on that structure and on its crystal's. By our own marks, a film keeps its phase if at most a twentieth of its middle layers' bonds break, as few are new, and as vectors they lie within 0.35 Å of the crystal's on average. A bond that moves by over 1.2 Å counts as broken.", "known_errors": ["We have no measured energy for this sort of ending.", "The crystals' ionisation energies in HSE06, one-shot or self-consistent, against 9 from photoemission on oxides and GaN: 7% off on average (our mark is 10%), and 3 are too large in size; the changes between them are 71% off (mark 50%), and 24 of 27 go the right way. This missed our marks.", "A search with twice the effort, from another seed, found a lower form, by over 0.02 J/m², in 3 of 34 films with an ending or moved ions that keep their phase. The largest gain was 0.09 J/m², or 8% of their mean surface energy.", "The records give the forms so found, but a film with no such start may have missed as much.", "In PBEsol, Quantum ESPRESSO's energies for each area differ from VASP's by 1.1% on average, in 82 of our bare films.", "On average over the 319 of our bare ZrO2 films that had both, one-shot HSE06 differs from self-consistent HSE06 by 0.2% in the energy for each area, +0.05 eV (+0.6%) in the ionisation energy and +0.12 eV (+2.4%) in the gap."], "doubts": ["Some of these results are doubtful; see the notes after them."], "thickness_at_the_crystal's_density_nm": 0.59, "r²SCAN+rVV10_phase": "Of the 31 bonds that its middle has as cut, it has broken 0, and it has made 0 new. As vectors they lie 0.16 Å from the crystal's. The coordination there is 5.7. So it keeps its phase.", "energies": {"about": "The film's energy over that of its crystal and the gases, for the area of its two faces, so it's their mean. The cell takes up 2 HF and gives off 1 H2O, as free molecules at 0 K.", "surface_energy_J_per_m2": {"r²SCAN+rVV10": 0.965, "r²SCAN": 0.757, "PBEsol": 0.746, "LDA": 0.933, "one-shot HSE06": 0.691, "HSE06": 0.69, "spread_as_percent_of_the_main_value": 28}, "the_compound's_usual_phase": "monoclinic (P2₁/c)", "the_film's_energy_over_that_phase's_crystal_and_the_gases_meV_per_cation": {"r²SCAN+rVV10": 724.0, "r²SCAN": 590.4, "PBEsol": 584.6, "LDA": 706.2, "one-shot HSE06": 556.1, "HSE06": 555.4}, "its_own_crystal's_part_of_that_meV_per_cation": {"r²SCAN+rVV10": 34.8, "r²SCAN": 50.0, "PBEsol": 52.3, "LDA": 40.1, "one-shot HSE06": 62.4, "HSE06": 62.7}, "energy_of_the_change_from_the_bare_film_eV": {"for": "each pair of charges", "r²SCAN+rVV10": -2.782, "r²SCAN": -2.703, "PBEsol": -2.428, "LDA": -2.717, "one-shot HSE06": -2.515, "HSE06": -2.517, "methods_agree_on_the_sign": "yes"}}, "r²SCAN+rVV10_stress": {"about": "The film's stress beyond its crystal's, as the mean of its two faces. It's positive where a face would shrink, and x is along the cell's first axis.", "surface_stress_N_per_m": {"xx": 3.36, "yy": 2.79, "xy": -0.07}}, "r²SCAN+rVV10_polarisation": {"the_crystal's_bound_charge_by_formal_charges": "0.91 e on each face of the cell (32 μC/cm²), positive on the bottom", "opposite_charge_of_the_moved_ions_e": 1, "cations'_mean_shift_against_the_anions_along_x_y_and_the_normal_A": {"in_the_crystal": [0.205, -0.115, -0.169], "in_the_film's_middle": [0.176, -0.057, -0.17]}, "about_that_shift": "The film's is only rough, and can be about 0.1 Å off. It's taken from the anions that are bonded to its middle cations, so it weighs them unevenly and takes in the next layers too."}, "levels_eV": {"the_top's_vacuum_over_the_bottom's": {"r²SCAN+rVV10": -0.57, "r²SCAN": -0.57, "PBEsol": -0.52, "LDA": -0.51, "HSE06": -0.63}, "about_the_edges": "Against the vacuum beside each face. The film's own edges are its last filled and first empty levels, wherever in the film they lie. The crystal's edges are those of the bulk, placed by the mean potential at the middle layers' cations, so they leave out surface states and confinement.", "the_film's_own_edges": {"r²SCAN+rVV10": {"top": {"ionisation_energy": 7.02, "electron_affinity": 2.79}, "bottom": {"ionisation_energy": 7.58, "electron_affinity": 3.35}, "gap": 4.23}, "one-shot HSE06": {"top": {"ionisation_energy": 7.76, "electron_affinity": 2.32}, "bottom": {"ionisation_energy": 8.33, "electron_affinity": 2.89}, "gap": 5.44}, "HSE06": {"top": {"ionisation_energy": 7.71, "electron_affinity": 2.37}, "bottom": {"ionisation_energy": 8.34, "electron_affinity": 3.0}, "gap": 5.34}}, "the_crystal's_edges": {"r²SCAN+rVV10": {"top": {"ionisation_energy": 7.2, "electron_affinity": 2.82}, "bottom": {"ionisation_energy": 7.77, "electron_affinity": 3.38}, "gap": 4.39}, "one-shot HSE06": {"top": {"ionisation_energy": 7.96, "electron_affinity": 2.35}, "bottom": {"ionisation_energy": 8.52, "electron_affinity": 2.92}, "gap": 5.6}, "HSE06": {"top": {"ionisation_energy": 7.92, "electron_affinity": 2.42}, "bottom": {"ionisation_energy": 8.55, "electron_affinity": 3.05}, "gap": 5.5}}, "change_in_the_crystal's_ionisation_energy_from_the_bare_film_as_the_faces'_mean": {"r²SCAN+rVV10": 0.24, "one-shot HSE06": 0.24, "HSE06": 0.24, "methods_agree_on_the_sign": "yes"}}, "r²SCAN+rVV10_structure": {"about": "Coordinations are Hoppe's effective ones, with their weighted bond lengths. An anion's charge is Bader's, with its hydrogens'. A face's anions are those down to 1.2 Å under its outer layer of cations.", "space_group_within_0.05_A": "P1", "its_cut_leaves_two_like_faces": false, "the_crystal": {"coordination": 6.8, "bond_A": 2.148, "bader_charge_e": 2.68, "anions": ["4 O on 3 cations at 2.12 Å, -1.33 e", "4 O on 4 cations at 2.19 Å, -1.35 e"]}, "layers_of_cations_from_the_top": {"coordination": [5.8, 5.7], "bond_A": [2.116, 2.118], "bader_charge_e": [2.66, 2.67]}, "spacings_between_them_A": [2.961], "their_changes_from_the_crystal's_percent": [-0.2], "each_face's_anions_and_any_foreign_ones_inside": {"top": ["1 F on 2 cations at 2.19 Å, -0.79 e", "1 O on 2 cations at 2.00 Å, -1.27 e", "4 O on 3 cations at 2.16 Å, -1.33 e", "2 O on 4 cations at 2.20 Å, -1.33 e"], "bottom": ["1 F on 1 cation at 1.93 Å, -0.71 e", "1 O on 2 cations at 1.98 Å, -1.24 e", "4 O on 3 cations at 2.17 Å, -1.33 e", "2 O on 4 cations at 2.19 Å, -1.35 e"]}, "cell_A": [[7.175, 0.0, 0.0], [3.572, 6.378, 0.0], [0.0, 0.0, 19.9]], "fractional_positions": {"F": "0.2293 0.3087 0.6487; 0.5468 0.7123 0.3513", "O": "0.7160 0.0062 0.6343; 0.2858 0.9110 0.6227; 0.7732 0.3832 0.6200; 0.1248 0.6810 0.5989; 0.6469 0.7320 0.5577; 0.4896 0.3137 0.5405; 0.1076 0.2332 0.5403; 0.9095 0.0011 0.5043; 0.3773 0.6901 0.4839; 0.9652 0.5884 0.4769; 0.4484 0.0384 0.4746; 0.7764 0.3859 0.4350; 0.3051 0.3960 0.4030; 0.7743 0.9198 0.3968; 0.1316 0.0102 0.3925", "Zr": "0.9544 0.0488 0.5990; 0.4525 0.0602 0.5847; 0.9619 0.5244 0.5825; 0.4488 0.5948 0.5816; 0.6115 0.2192 0.4432; 0.6427 0.7288 0.4405; 0.1249 0.2558 0.4385; 0.0963 0.7794 0.4305"}}, "notes_on_the_results": {"doubts": ["Its polar shift is only rough, and can be off by up to 40% of the crystal's. It's taken from its middle cations' bonded anions alone, as the film is too thin or too rearranged for their whole cages."]}, "run_times": ["a crystal's r²SCAN+rVV10 relaxation in VASP, with steps from PET-MAD, 10 runs (12 to 24 atoms): 274 to 1,537 s each on 16 vCPUs (AMD EPYC, Intel Xeon).", "a search of the faces with the learned potential PET-MAD, 5 runs (24 to 25 atoms): 145 to 264 s each on 16 vCPUs (AMD EPYC, Intel Xeon).", "a film's r²SCAN+rVV10 relaxation in VASP, with steps from PET-MAD, 2 runs (25 atoms): 292 to 327 s each on 16 vCPUs (AMD EPYC, Intel Xeon).", "relaxations with the learned potential PET-MAD, 3 runs (24 to 25 atoms): 19 to 39 s each on 8 vCPUs (AMD EPYC, Intel Xeon).", "a film's single points in VASP, in r²SCAN+rVV10, r²SCAN, PBEsol and the LDA, with Bader's charges by critic2 (25 atoms): 247 s on 16 vCPUs (Intel Xeon).", "a film's one-shot HSE06 single point in VASP, after one in r²SCAN+rVV10, 2 runs (24 to 25 atoms): 232 to 364 s each on 16 vCPUs (AMD EPYC).", "a film's HSE06 single point in VASP, after one in r²SCAN+rVV10, 2 runs (24 to 25 atoms): 1,560 to 1,655 s each on 16 vCPUs (AMD EPYC).", "a crystal's single points in VASP, in r²SCAN+rVV10, r²SCAN, PBEsol and the LDA, with Bader's charges by critic2 (12 atoms): 209 s on 8 vCPUs (Intel Xeon).", "a crystal's one-shot HSE06 single point in VASP, after one in r²SCAN+rVV10, 3 runs (12 atoms): 171 to 297 s each on 8 vCPUs (AMD EPYC).", "a crystal's HSE06 single point in VASP, after one in r²SCAN+rVV10, 3 runs (12 atoms): 880 to 1,197 s each on 32 vCPUs (AMD EPYC, Intel Xeon).", "a crystal's single points in VASP, in r²SCAN+rVV10, r²SCAN, PBEsol and the LDA, with Bader's charges by critic2, 2 runs (12 atoms): 179 to 240 s each on 16 vCPUs (AMD EPYC).", "a film's r²SCAN+rVV10 relaxation in VASP, with steps from PET-MAD, 2 runs (24 atoms): 394 to 417 s each on 8 vCPUs (AMD EPYC).", "a film's single points in VASP, in r²SCAN+rVV10, r²SCAN, PBEsol and the LDA, with Bader's charges by critic2 (24 atoms): 487 s on 8 vCPUs (AMD EPYC).", "a crystal's r²SCAN+rVV10 relaxation in VASP, with steps from PET-MAD, 2 runs (12 atoms): 330 to 446 s each on 8 vCPUs (Intel Xeon).", "a molecule's r²SCAN+rVV10 relaxation in VASP, and its single points in the other functionals, 2 runs (2 to 3 atoms): 457 to 496 s each on 16 vCPUs (AMD EPYC)."]}